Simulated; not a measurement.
{"formula": "TlCl", "space_group": "Pm-3m", "property": "relaxed structure and ground state", "method": {"name": "r²SCAN-L", "program": "VASP 6.6.1", "in_general": "The crystal is relaxed with density functional theory in VASP, a plane-wave PAW code, using r²SCAN-L, a meta-GGA functional that takes the density's Laplacian in place of the orbitals' kinetic energy, with spin. DFT starts from a learned potential's guess (PET-MAD or PET-OMat) where that lies near the starting structure, and from the starting structure too where the guess goes far. A few collinear magnetic orders are tried wherever a moment survives, and the relaxation keeps the starting symmetry unless such an order lowers it. All this is at 0 K, for perfectly ordered crystals, without zero-point energy, spin–orbit coupling, a Hubbard U or long-range dispersion forces. VASP gives the energies, forces and stresses, and our own optimiser moves the atoms and the cell, with the stress corrected for the finite cutoff. With moments it converges badly in VASP at these settings. In our tests on 16 small magnets a tenth of its runs failed, and only four crystals had a result after four or more hours on 16 CPUs. Four elements that it doesn't take here converged in it to energies that seem too low by over 0.1 eV per atom, and a compound could do the same.", "caveats": ["Spin–orbit coupling, which is left out, may narrow this gap. In our tests on 202 insulators with thallium, pooled over methods from PBE and r²SCAN to hybrids and G₀W₀, it took 0.15 eV off the gap in the median, and up to 1.0.", "In our tests this functional took one or more elements, which it isn't run on, to energies that seem too low by over 0.1 eV per atom. A compound could do the same."]}, "values": {"volume_Å3_per_atom": 28.49, "density_g_per_cm3": 6.99, "formation_energy_eV_per_atom": -1.188, "band_gap_eV": 2.44, "least_direct_gap_eV": 2.44, "magnetic_order": "none"}, "structure": {"cell": {"a": 3.848}, "sites": [["Tl", "1a", 0, 0, 0], ["Cl", "1b", 0.5, 0.5, 0.5]], "relaxed_in": "r²SCAN-L", "starting_structure": "a measured one from the Crystallography Open Database", "before_relaxation": {"space_group": "Pm-3m", "cell": {"a": 3.834}, "sites": [["Tl", "1a", 0, 0, 0], ["Cl", "1b", 0.5, 0.5, 0.5]]}}, "measured": ["Measured at an unlisted temperature: a = 3.834 Å (Wyckoff, Crystal Structures, volume 1, 1963; COD 9008794). That cell is probably in the old kX units, and so may be 0.2% too short. The relaxed volume is 1.1% larger."], "notes_on_the_results": {"notes": ["Relaxed TlCl: space group Pm-3m, 2 atoms in the primitive cell, 28.49 Å³ per atom, 6.99 g/cm³", "Neighbours: Tl has 8 Cl at 3.33 Å [TlCl₈ cube]. Cl has 8 Tl at 3.33 Å. The shortest Tl–Tl distance is 3.85 Å.", "Formation energy: −1.188 eV per atom, from hcp Tl (space group P6_3/mmc) and Cl₂ molecules.", "Magnetism: no moments survive from a start with parallel spins.", "Band gap (r²SCAN-L): 2.44 eV, direct, at X. Spin–orbit coupling, which is left out, may narrow this gap. In our tests on 202 insulators with thallium, pooled over methods from PBE and r²SCAN to hybrids and G₀W₀, it took 0.15 eV off the gap in the median, and up to 1.0."]}, "run_times": {"this_calculation": ["The learned potential PET-MAD, first guess at the structure, which DFT may not use (2 atoms): 14 s on 4 vCPUs (AMD EPYC).", "VASP, r²SCAN-L single point (2 atoms, 5×5×5 k-mesh, spin-polarised, light settings): 33 s on 4 vCPUs (Intel Xeon).", "The learned potential PET-OMat, finite-difference Hessian to precondition DFT's relaxation, 2 runs (2 atoms): 11 to 14 s each on 4 vCPUs (AMD EPYC).", "VASP, r²SCAN-L relaxation, 2 runs (2 atoms, 3 steps): 85 s (5×5×5 k-mesh) and 2.8 min (500 k-points) on 4 vCPUs.", "VASP, r²SCAN-L single point with band energies (2 atoms, 256 k-points, bands at 89 k-points): 1.8 min on 4 vCPUs (Intel Xeon).", "Together these used 29 vCPU-minutes."]}}